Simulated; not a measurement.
{"formula": "SrPt2Sn2", "space_group": "P4/nmm", "property": "plasma frequency and Fermi velocity", "method": {"name": "r²SCAN", "program": "The DFT code and BoltzTraP2 26.3.1", "known_error": "In our tests on 28 metals, its plasma frequencies missed the measured ones by 13% in the median and were mostly too high, most of all in the magnets Fe and FeSn, at 1.7 and 2.6 times the measured."}, "notes": ["BoltzTraP2 interpolated the bands from 228 irreducible k-points. The sums over the Fermi surface are at 300 K, without spin–orbit coupling. The plasma frequency is Drude's, unscreened. All electrons are taken to have one mean free path λ, which isn't calculated. Correlations that make electrons heavier are left out."], "caution": "The crystal's structure or ground state is in some doubt; see the notes after the results.", "values": {"plasma_frequency_eV": 4.76, "rms_fermi_velocity_1e5_m_per_s": 6.97, "resistivity_times_mean_free_path_1e-16_ohm_m2": 15.5, "lowest_plasma_frequency_eV": 3.01, "highest_plasma_frequency_eV": 5.42, "resistivity_times_mean_free_path_along_best_axis_1e-16_ohm_m2": 11.6, "resistivity_times_mean_free_path_along_worst_axis_1e-16_ohm_m2": 48.5}, "structure": {"origin_choice": 2, "cell": {"a": 4.666, "c": 10.645}, "sites": [["Sr", "2c", 0.25, 0.25, 0.2438], ["Pt", "2a", 0.75, 0.25, 0], ["Pt", "2c", 0.25, 0.25, 0.6271], ["Sn", "2b", 0.75, 0.25, 0.5], ["Sn", "2c", 0.25, 0.25, 0.8767]], "relaxed_in": "r²SCAN", "starting_structure": "a calculated one from the Open Quantum Materials Database"}, "ground_state": {"method": "r²SCAN", "program": "dft", "energy_above_hull_meV_per_atom": 11, "magnetic_order": "none"}, "notes_on_the_results": {"notes": ["The plasma frequency is 5.42 eV in the ab plane and 3.01 along c, with a root mean square of 4.76. On their own k-mesh, these sums have 0.41 states per eV and atom at the Fermi level.", "The resistivity times λ is 11.6 × 10⁻¹⁶ Ω m² in the ab plane and 48.5 along c, with a harmonic mean of 15.5.", "The remaining notes are on the crystal's structure and ground state.", "The crystal lies 11 meV per atom above another structure of this formula, one from OQMD in space group P2_1/m."]}, "run_times": {"this_property": ["r²SCAN single point with band energies (10 atoms, 196 k-points, bands at 40 k-points): 15 s on 4 vCPUs (AMD EPYC).", "r²SCAN single point with band energies, 4 runs (10 atoms, 196 k-points): from 9 s (bands at 105 k-points) to 17 s (bands at 320 k-points) on 16 vCPUs (AMD EPYC), summing to 51 s.", "BoltzTraP2, band interpolation and Boltzmann transport, 3 runs (10 atoms): from 6 s (8 bands, 228 irreducible k-points) to 8 s (7 bands, 105 irreducible k-points) on 4 vCPUs (AMD EPYC), summing to 21 s.", "Together these used 16 vCPU-minutes."]}}